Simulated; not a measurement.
{"formula": "NaP15", "space_group": "P-1", "property": "Seebeck coefficient against doping and temperature", "of": {"carriers": "electrons"}, "method": {"name": "Boltzmann equation at a constant relaxation time, on r²SCAN's bands with spin–orbit coupling and without rVV10", "program": "The DFT code and BoltzTraP2 26.3.1", "known_error": "In our only tests with gaps over 1 eV in r²SCAN, on three oxides and TiCoSb, whose gaps reach 2.2 eV, it fell short of all 14 measured coefficients, typically by a third. Our checks add no k-points between the lines that a note describes, so a value can occasionally be off by several times what they show, above all where many bands cross near an edge, as in a supercell."}, "notes": ["Each mass is that of one parabolic band with as many electrons and the same conductivity or Seebeck coefficient.", "The values without an axis are for grains of all orientations side by side. In so low a symmetry the axes are the conductivity's principal ones, which are found anew at each doping and temperature.", "While one sign of carrier conducts, the coefficient depends on how the relaxation time changes with energy, and not on its length. The second set of values has scattering in proportion to the density of states, which in doped crystals missed measurements by more, nearly always falling short, and sometimes had the wrong sign.", "The highest power factor is sought among the dopings of 10¹⁷ to 10²¹ per cm³ that give the coefficient the carriers' own sign, and leave the Fermi level within 0.5 eV of the gap.", "Doping only moves the Fermi level in the static crystal's bands, which is crude at 10²¹ per cm³. Phonon drag and polarons are left out, and whether the crystal can be so doped or so heated isn't calculated.", "The remaining notes are on the crystal's structure and ground state.", "The gap in r²SCAN+rVV10 is typically 20 to 30% too narrow, by our tests."], "values": {"net_doping_per_cm3": [1e+18, 1e+19, 1e+20, 1e+21], "seebeck_coefficient_microvolt_per_K": {"300 K": [-564, -366, -175, -43], "600 K": [-645, -447, -252, -94], "900 K": [-700, -503, -307, -134]}, "seebeck_coefficient_with_scattering_by_density_of_states_microvolt_per_K": {"300 K": [-527, -330, -142, 6], "600 K": [-597, -399, -203, -25], "900 K": [-642, -444, -246, -63]}, "seebeck_coefficient_by_axis_microvolt_per_K": {"best conducting": {"300 K": [-561, -363, -172, -45], "600 K": [-644, -446, -252, -99], "900 K": [-704, -506, -311, -141]}, "second": {"300 K": [-567, -369, -178, -39], "600 K": [-642, -444, -248, -79], "900 K": [-689, -492, -295, -113]}, "third": {"300 K": [-570, -372, -180, -45], "600 K": [-651, -453, -258, -96], "900 K": [-701, -505, -309, -132]}}, "conductivity_over_relaxation_time_1e18_per_ohm_m_s": {"300 K": [0.026, 0.26, 2.6, 18], "600 K": [0.023, 0.23, 2.2, 16], "900 K": [0.018, 0.18, 1.8, 14]}, "conductivity_over_relaxation_time_by_axis_1e18_per_ohm_m_s": {"best conducting": {"300 K": [0.049, 0.49, 4.8, 33], "600 K": [0.041, 0.41, 4.0, 30], "900 K": [0.034, 0.33, 3.3, 26]}, "second": {"300 K": [0.019, 0.19, 1.9, 13], "600 K": [0.016, 0.16, 1.6, 11], "900 K": [0.013, 0.13, 1.2, 9.1]}, "third": {"300 K": [0.011, 0.11, 1.1, 8.5], "600 K": [0.01, 0.1, 1.0, 7.7], "900 K": [0.0085, 0.084, 0.82, 6.6]}}, "undoped_seebeck_coefficient_microvolt_per_K": {"900 K": -423}, "undoped_seebeck_coefficient_with_scattering_by_density_of_states_microvolt_per_K": {"900 K": -699}, "undoped_seebeck_coefficient_by_axis_microvolt_per_K": {"best conducting": {"900 K": -560}, "second": {"900 K": null}, "third": {"900 K": -397}}, "undoped_conductivity_over_relaxation_time_1e18_per_ohm_m_s": {"900 K": 0.00084}, "undoped_conductivity_over_relaxation_time_by_axis_1e18_per_ohm_m_s": {"best conducting": {"900 K": 0.0014}, "second": {"900 K": 0.00066}, "third": {"900 K": 0.00044}}, "undoped_carriers_of_each_sign_per_cm3": {"900 K": 3.3e+16}, "fermi_level_above_the_conduction_band_bottom_eV": {"300 K": [-0.11, -0.05, 0.03, 0.19], "600 K": [-0.27, -0.15, -0.02, 0.16], "900 K": [-0.46, -0.28, -0.1, 0.13]}, "conductivity_mass_in_electron_masses": {"300 K": [1.1, 1.1, 1.1, 1.5], "600 K": [1.2, 1.2, 1.3, 1.7], "900 K": [1.5, 1.6, 1.6, 2.0]}, "seebeck_mass_in_electron_masses": {"300 K": [1.7, 1.7, 1.7, 1.5], "600 K": [1.6, 1.6, 1.6, 1.7], "900 K": [1.7, 1.7, 1.7, 1.7]}, "highest_power_factor_over_relaxation_time_1e10_W_per_m_K2_s": {"300 K": 8.0, "600 K": 17, "900 K": 26}, "doping_at_that_power_factor_per_cm3": {"300 K": 1e+20, "600 K": 3e+20, "900 K": 6e+20}, "seebeck_coefficient_at_that_power_factor_microvolt_per_K": {"300 K": -160, "600 K": -162, "900 K": -164}, "gap_of_these_bands_eV": 1.55}, "structure": {"cell": {"a": 6.965, "b": 9.101, "c": 11.546, "alpha": 92.58, "beta": 100.03, "gamma": 106.96}, "sites": [["Na", "2i", 0.2109, 0.2113, 0.4985], ["P", "2i", 0.0122, 0.3392, 0.9037], ["P", "2i", 0.0221, 0.4446, 0.3361], ["P", "2i", 0.0193, 0.9013, 0.1614], ["P", "2i", 0.1073, 0.9133, 0.3515], ["P", "2i", 0.1054, 0.758, 0.7959], ["P", "2i", 0.2147, 0.5945, 0.2312], ["P", "2i", 0.2582, 0.4796, 0.6703], ["P", "2i", 0.2859, 0.8635, 0.6662], ["P", "2i", 0.3074, 0.9883, 0.0942], ["P", "2i", 0.3119, 0.4533, 0.8631], ["P", "2i", 0.3382, 0.6885, 0.9326], ["P", "2i", 0.3487, 0.8082, 0.3556], ["P", "2i", 0.3765, 0.2377, 0.1354], ["P", "2i", 0.4656, 0.0804, 0.7726], ["P", "2i", 0.4937, 0.7152, 0.6716]], "relaxed_in": "r²SCAN+rVV10", "starting_structure": "a calculated one from the Materials Project"}, "ground_state": {"method": "r²SCAN+rVV10", "program": "dft", "energy_above_hull_meV_per_atom": 0, "magnetic_order": "none"}, "notes_on_the_results": {"notes": ["The bands have a gap of 1.55 eV, against a gap of 1.55 eV without spin–orbit coupling.", "Within 0.3 eV of their bottom, the conduction bands have minima at the zone-boundary point k = (−0.5, 0.5, 0.5) (one valley), at the zone-boundary point k = (0.5, −0.5, 0) (one valley, 0.14 eV higher), at the zone-boundary point k = (−0.5, 0.5, 0.5) (one valley, 0.28 eV higher) and at a point near k = (−0.23, 0.31, 0.06) (2 valleys, 0.30 eV higher). Here k is in the reciprocal axes of the conventional cell. Valleys with a barrier of under 15 meV between them count as one. Where two bands cross, the interpolation can make the crossing look like a valley.", "The sums count the calculated bands' states within 1.2 eV of the band edges, with BoltzTraP2's limit on the Fermi function's argument (fd._FD_XMAX) set to 60. For the second set, our script finds the mean squared velocity at each energy in bins of 0.005 meV, on up to eight randomly shifted k-meshes.", "BoltzTraP2 interpolated the bands from 748 k-points that symmetry leaves distinct, and misses further points near the edges by about 2 meV. The crystal's lattice planes lie up to 11.3 Å apart, so each k-point near a band edge was put on a line of 12 across the zone, at right angles to those planes. As a check, the sums were repeated with lines of half as many, and with a Fourier series that is smoother from one line to the next, each time with other random shifts. That changes the given tables of Seebeck coefficients and conductivities by 3% or less, with a coefficient's size taken as at least 86 μV/K and at most 500. Any that it changes by over 5%, or doesn't give, is null, as is an axis's coefficient wherever its conductivity is. So is any mass or power factor that rests on one, or itself changes by over 10%, or whose best doping isn't settled.", "The undoped values hang on the gap, and the coefficient above all on the assumption that electrons and holes have the same relaxation time. At 900 K they hold only for a perfect crystal, since a real one's defects can outnumber so few carriers. At 300 and 600 K so few carriers cross the gap that they aren't given."]}, "run_times": {"this_property": ["r²SCAN single point, 2 runs (32 atoms): 8 s (18 k-points) and 24 s (72 k-points) on 16 vCPUs (AMD EPYC).", "r²SCAN single point with band energies, 3 runs (32 atoms, 18 k-points): from 15 s (bands at 30 k-points) to 31 s (bands at 96 k-points) on 16 vCPUs (AMD EPYC), summing to 71 s.", "r²SCAN+SOC single point with band energies, 4 runs (32 atoms, 18 k-points): from 54 s (bands at 37 k-points) to 3.8 min (bands at 129 k-points) on 16 vCPUs, summing to 8.6 min.", "r²SCAN+SOC single point with band energies, 2 runs (32 atoms, 18 k-points): 6.2 min (bands at 213 k-points) and 7.0 min (bands at 214 k-points) on 16 vCPUs (Intel Xeon).", "BoltzTraP2, band interpolation and Boltzmann transport, 3 runs (32 atoms, 22 bands): from 23 s (748 irreducible k-points) to 24 s (475 irreducible k-points) on 4 vCPUs (Intel Xeon), summing to 70 s.", "BoltzTraP2, band interpolation and search for valleys (32 atoms, 22 bands, 327 irreducible k-points): 4 s on 4 vCPUs (AMD EPYC).", "Together these used 6.4 vCPU-hours."]}}